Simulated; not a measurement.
{"formula": "Sc2ZrZn2", "space_group": "P4/mbm", "property": "magnetic ground state among collinear orders", "method": {"name": "r²SCAN", "program": "dft", "known_error": "On metals with no moment on V to Ni or in an f shell in our tests, it told rightly whether a magnet has a net moment or is an antiferromagnet in 4 of 7, gave moments to 7 of 18 that have no magnetic order, and made weak magnets' moments several times too large. Its competing phases and elements may have used any of our builds. Put on one zero, their energies agreed within 0.13 meV per atom in nine of ten, but about one magnetic run in fifty ended in another state."}, "notes": ["The moments are spins alone, and a site's is that within a sphere whose radius is about 0.4 of its atom's shortest bond.", "The polarisation is averaged over about 0.1 eV.", "r²SCAN can give a metal moments that are too large, or that the real one lacks, and can choose the wrong order."], "caution": "Some of these results are doubtful; see the notes after them.", "structure": {"cell": {"a": 7.726, "c": 3.339}, "sites": [["Sc", "4g", 0.1739, 0.6739, 0], ["Zr", "2b", 0, 0, 0.5], ["Zn", "4h", 0.376, 0.876, 0.5]], "relaxed_in": "r²SCAN", "starting_structure": "a calculated one from the Alexandria database"}, "values": {"magnetic_order": "ferromagnetic", "kind_of_order_is_decided_in_this_method": false, "net_moment_μB_per_formula_unit": 1.06, "magnetisation_T": 0.12, "site_moments_μB": {"Sc": 0.12, "Zr": 0.36}, "spin_polarisation_at_fermi_level_percent": 39, "list_of_orders": [{"order": "parallel spins", "energy_meV_per_magnetic_atom": 0}, {"order": "spins opposed in half of the Zr–Zr pairs at 3.34 Å and none at 5.46 Å", "energy_meV_per_magnetic_atom": 1.8}, {"order": "spins opposed in none of the Zr–Zr pairs at 3.34 Å and all at 5.46 Å (0.5 μB on Zr)", "energy_meV_per_magnetic_atom": 4.0}, {"order": "spins opposed in all of the Zr–Zr pairs at 3.34 Å and none at 5.46 Å", "energy_meV_per_magnetic_atom": 6.9}]}, "ground_state": {"method": "r²SCAN", "program": "dft", "energy_above_hull_meV_per_atom": 94}, "notes_on_the_results": {"notes": ["By their coarse meshes of k-points, the list's energies can be several meV off.", "The magnetic order is undecided, since the lowest states are too close to rank with confidence. One of them has opposed spins and no net moment, and the values are for another.", "This is the lowest state found from eight collinear starts. The list's distances and energies, per Zr, are from rougher runs with fewer k-points, on the structure relaxed from parallel spins. With the two compared states relaxed and with the full k-points, the best other state of short period (spins opposed in none of the pairs at 3.34 Å and all at 5.46 Å) lies 1.9 meV per Zr higher. An order that turns over less often, as with two layers up and two down, or unevenly, as with one spin in four, lies closer to parallel spins, at +1.1 meV per Zr with the full k-points, but isn't counted as the best other state. The list leaves out further states, from +23 up."]}}